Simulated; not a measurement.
{"formula": "MgCr2O4", "space_group": "Cmcm", "property": "surface energy and band edges", "of": {"face": "(1 3 1)", "termination": "half a plane of O, with half a plane of Cr at 0.26 Å, half a plane of O at 0.62 Å, half a plane of Cr at 0.99 Å, half a plane of O at 1.25 Å and O at 1.38 Å beneath it as cut"}, "method": {"name": "r²SCAN+U (U = 1 eV on Cr) on a slab", "program": "dft"}, "notes": ["The cut isn't flat, but goes round some atoms.", "With a U, the d or f electrons at a face may have several states, and no other was sought.", "The slab is bare and stoichiometric. A learned potential (PET-OMat) chose its cut and starting positions, from which r²SCAN+U relaxed it, with its middle held.", "The remaining notes are on the crystal's structure and ground state.", "A real form can lie above another if it is made at high pressure or temperature. DFT can also misrank two forms, as r²SCAN puts rutile above anatase, and hcp Co above bcc.", "In our tests on oxides, the gap in r²SCAN with a U missed measured ones by 0.5 eV on average, and was about as often too wide as too narrow.", "r²SCAN+U can choose the wrong magnetic order, or give one to a crystal that really has none."], "caution": "Some of these results are doubtful; see the notes after them.", "values": {"surface_energy_J_per_m2": null, "ionisation_energy_eV": null, "electron_affinity_eV": null}, "structure": {"cell": {"a": 2.839, "b": 9.535, "c": 9.691}, "sites": [["Mg", "4c", 0, 0.1121, 0.25], ["Cr", "8f", 0, 0.367, 0.0719], ["O", "4a", 0, 0, 0], ["O", "4c", 0, 0.4617, 0.25], ["O", "8f", 0, 0.2718, 0.6142]], "relaxed_in": "r²SCAN+U (U = 1 eV on Cr)", "starting_structure": "a calculated one from the Materials Project", "slab": {"atoms": 224, "thickness_A": 16.6, "surface_cell": {"a": 6.38, "b": 20.01, "gamma": 82.5}}}, "ground_state": {"method": "r²SCAN+U", "program": "dft", "energy_above_hull_meV_per_atom": 97, "magnetic_order": "antiferromagnetic"}, "notes_on_the_results": {"notes": ["More than 3.5 Å below the face, neighbouring atoms move 0.7 Å against each other as the slab relaxes, so it may no longer be a piece of this crystal. So its figures are unreliable, and none is given as a value.", "The cut breaks 14.2 Cr–O (1.95 to 2.03 Å) and 9.5 Mg–O (2.02 to 2.24 Å) bonds per nm², besides 1.6 Mg–O (2.65 Å) contacts, for the two new faces together.", "The remaining notes are on the crystal's structure and ground state.", "The crystal lies 97 meV per atom above another structure of this formula, a measured one (COD 1543900) in space group Fd-3m.", "In rougher runs, whose k-points may differ, another magnetic order lies only 1.0 meV per Cr below the one that is given, and has a gap in r²SCAN+U that is about 0.4 eV narrower."], "on_the_method": {"known_error": "None applies, since it gives no value."}}, "run_times": {"this_property": ["The learned potential PET-OMat, first guess at the structure, which DFT may not use (28 atoms): 11 s on 4 vCPUs (AMD EPYC).", "The learned potential PET-OMat, screening and relaxations of candidate slabs, 5 runs: from 14 s (at most 96 atoms) to 6.7 min (at most 200 atoms, 6 faces) on 16 vCPUs (AMD EPYC), summing to 14 min.", "r²SCAN+U relaxation in a fixed cell, 8 runs (spin-polarised, cell with vacuum): from 44 s (56 atoms, 12 k-points, 5 steps) to 5.1 min (224 atoms, 3 k-points, 7 steps) on 16 vCPUs (AMD EPYC), summing to 21 min.", "r²SCAN+U single point, 15 runs (spin-polarised): from 8 s (28 atoms, 48 k-points) to 4.2 min (224 atoms, 4 k-points, cell with vacuum) on 16 vCPUs (AMD EPYC), summing to 21 min.", "r²SCAN+U single point with band energies, 5 runs (spin-polarised): from 8 s (28 atoms, 40 k-points, bands at 1 k-point) to 10 min (224 atoms, 4 k-points, bands at 11 k-points, cell with vacuum) on 16 vCPUs (AMD EPYC), summing to 26 min.", "HSE06 single point with band energies (28 atoms, 40 k-points, bands at 6 k-points, spin-polarised): 68 s on 16 vCPUs (AMD EPYC).", "HSE06 single point, 3 runs (spin-polarised, cell with vacuum): from 3.0 min (56 atoms, 9 k-points) to 8.2 min (140 atoms, 2 k-points) on 16 vCPUs (AMD EPYC), summing to 15 min.", "Together these used 26 vCPU-hours.", "These runs were for 4 cuts of its faces together."]}}